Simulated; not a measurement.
{"formula": "Cs2EuI4", "space_group": "I4/mmm", "property": "magnetocrystalline anisotropy and orbital moments", "method": {"name": "r²SCAN with spin–orbit coupling, in the projected form, by second variation, and then self-consistently", "program": "dft", "known_error": "On insulators of Gd and Eu in our tests, the results that passed our checks missed the measured anisotropy by up to 0.4 meV for each such atom. r²SCAN has no unique form for spins that can tilt. On 60 random magnets with small cells, in the DFT code but with older PAW data and coarser k-meshes, the spin–orbit part in its multicollinear form, which we trust less, differed from the projected form's by a median of 21%, and had the other sign for 6."}, "notes": ["These values belong to the calculated collinear order, which may well not be the real one, and another order would have others.", "A half-filled f shell has next to no orbital moment, so its own anisotropy is small. In our tests on gadolinium and on compounds of it and of europium, the results that passed our checks missed the measured anisotropy by up to 0.4 meV for each such atom in insulators, in r²SCAN, and by up to 1.8 in metals, in PBEsol. Semilocal functionals put europium's filled f levels too high, so where they come near the Fermi level the miss can be larger. In our tests on its compounds they mostly came so near that no result passed them.", "The anisotropy is for 0 K, and includes the dipolar energy. We haven't tested the orbital moments against measurements.", "An element's sites are numbered as they come in the structure.", "The remaining notes are on the crystal's structure and ground state.", "r²SCAN can make the volume of a compound of divalent Eu 5% too small.", "r²SCAN puts europium's filled 4f states too high, so the real gap may be much wider than r²SCAN's.", "With spin–orbit coupling a gap in r²SCAN+rVV10 is usually too narrow, so it needn't be nearer the real one than the gap without.", "r²SCAN+rVV10 can choose the wrong magnetic order, or give one to a crystal that really has none."], "caution": "Some of these results are doubtful; see the notes after them.", "structure": {"cell": {"a": 6.237, "c": 19.141}, "sites": [["Cs", "4e", 0, 0, 0.3626], ["Eu", "2a", 0, 0, 0], ["I", "4c", 0, 0.5, 0], ["I", "4e", 0, 0, 0.1671]], "relaxed_in": "r²SCAN+rVV10", "starting_structure": "a calculated one, made by putting other elements into a structure from the Materials Project or the Crystallography Open Database and relaxing it with the learned potential PET-OMat"}, "values": {"anisotropy_constant_MJ_per_m3": 0.087, "anisotropy_energy_meV_per_magnetic_atom": 0.2, "easy_axis": "c", "direction_is_clear_of_the_known_error": false, "spin_magnetisation_T": 0.22, "orbital_moments_μB": {"spins along c": {"Eu": -0.004, "I1": 0.003, "I2": 0.001}, "spins along a": {"Eu": -0.003, "I1": 0.002, "I2": 0.002}}}, "ground_state": {"method": "r²SCAN+rVV10", "program": "dft", "energy_above_hull_meV_per_atom": 47, "magnetic_order": "ferromagnetic", "kind_of_order_is_decided_in_this_method": false}, "notes_on_the_results": {"notes": ["Spin–orbit coupling is added to the collinear state by second variation, and then self-consistently. In r²SCAN the spin moments within atomic spheres are Eu 6.91 μB. Without spin–orbit coupling, and on a rough k-mesh, the gap is about 1.0 eV. With the coupling, the narrowest in the self-consistent runs is 0.74 eV.", "The easy axis comes out as c. Spins at right angles to it, along a, cost 0.201 meV per magnetic atom more, so K = 0.087 MJ/m³, to within about 0.001 from the k-points and their smearing. K is less than semilocal functionals can miss by for half-filled f shells, so which direction is easier isn't settled.", "In meV per magnetic atom, the energy along a less that along c is made of +0.218 from spin–orbit coupling in second variation, +0.013 from making it self-consistent and −0.029 from the dipolar fields between the atoms (without a sample's shape). Half the change in each element's spin–orbit energy is Cs −0.004, Eu +0.286, I −0.043. That splits what two elements cause together equally between them, and would add up to the first part if second order were exact.", "Orbital moments are means over a site's atoms, projected on orthogonalised (Löwdin) atomic orbitals, in second variation, and positive where parallel to the atom's spin.", "The anisotropy field 2|K|/M would be 0.99 T and the hardness 1.51, but no field, magnetic hardness or energy product is given as a value, since K's sign isn't settled.", "The dipolar part is summed over the spin density of the run without spin–orbit coupling. It leaves out each atom's field on itself, taking an atom to be all the points that lie nearest to it.", "In its projected form, r²SCAN sees the spin density only along the direction that is being tested, so a tilt of the spins away from that direction has no exchange field.", "The finest k-mesh has 600 points, with a smearing of 0.05 eV. The directions are compared by their free energies at that smearing. The PAW data and the cutoff, of 429 eV, are the defaults of the DFT code.", "The remaining notes are on the crystal's structure and ground state.", "The magnetic order is undecided, since the lowest states are too close to rank with confidence.", "The gap depends on the order: in r²SCAN+rVV10 and on the same k-points, another state, with opposed spins and no net moment, has a gap that is 0.25 eV wider."]}, "run_times": {"this_property": ["r²SCAN single point (7 atoms, 75 k-points, spin-polarised): 7 s on 16 vCPUs (Intel Xeon).", "NumPy and SciPy, dipolar sum over the spin density: 4 s on 16 vCPUs (Intel Xeon).", "r²SCAN single point with force-theorem magnetic anisotropy, continued from the converged state (7 atoms, 75 k-points, 600-point k-mesh for the non-self-consistent bands, spin-polarised): 35 s on 16 vCPUs (Intel Xeon).", "r²SCAN+SOC single point, 2 runs (7 atoms, 600 k-points, non-collinear): 50 to 71 s each on 16 vCPUs (Intel Xeon).", "Together these used 45 vCPU-minutes."]}}